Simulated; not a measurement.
{"what": "The least recoil energy that knocks SiF off a surface, as in sputtering and in the ion step of plasma atomic layer etching", "surface": "Si(111), with one Cl on each top Si atom, then modified (Cl replaced by F: 6 in the cell, or 5.2 per nm²)", "kick": "It's given to the group SiF, led by its Si, along the outward normal. All its atoms get the same velocity, whereas a real collision usually hits one. Of a recoil of the Si alone, only 60% would be the motion of the group as a whole, so its threshold could be quite different.", "series": "Other records change the material, its ending, the modifier, its coverage, the kicked atoms or the angle.", "method": "Born–Oppenheimer molecular dynamics in plane-wave PAW DFT, with r²SCAN in VASP, a cutoff of 400 eV and no dipole correction. It has a shifted 2×2 mesh, Gaussian smearing of 0.08 eV, whose free energy it follows, and the PAW files Cl, F, H and Si.", "search": "The kicked atoms are given one common velocity, and the rest start still, at 0 K. Velocity Verlet moves them on VASP's forces, with no thermostat and a time step that keeps each move under about 0.1 Å. As bonds stretch, the electrons are solved again from spin-polarised starts, and a lower state is taken. A trial near the threshold then goes back to about where that state became the lower. The energy that it still gains is added to the outward motion of the kicked atoms and their ligands. A trial ends once the leading atom has turned back, or has come clear, with whatever it carries, by 2.5 Å more than the covalent radii's sum and at least 4 Å, or by 0.8 Å less once it's over the whole slab and pulled by under 0.2 eV/Å. One that does neither in 1.6 ps or 700 steps, or that nears the slab's next image, counts as not leaving. One that is clear counts as leaving if it has energy to spare. That is its kinetic energy along the normal, less the binding that remains and the numerical drift of the total energy, of which a hot molecule, or one with atoms that weren't kicked, is charged only its rise's share. The binding comes from the slab and the fragment calculated apart, each neutral and as it stands. Kicks are tried until one that takes it off and one that doesn't lie within 6%. That assumes that a stronger kick never does less, which can fail where the atom runs into others or can take them with it. Where that seemed likely, a weaker kick was tried too.", "limits": "This is one site and one direction, and counts only the first flight. What leaves is taken to be neutral, and the electrons stay in their lowest state that was found. Their total spin is free to change, which a real flight may be too quick for, and would then cost more. There are no vibrations, which would spread the threshold, and no spin–orbit coupling, which would lower it for a heavy open-shell atom. It isn't the ion energy at which sputtering begins, since an ion passes on only part of its energy, and that has to be turned outwards.", "check_against_measurements": "Three thresholds in r²SCAN were checked against electron-beam damage. A threshold's largest part is the energy to free an atom, which was checked by 24 elements' cohesive energies, without zero-point or spin–orbit terms. In r²SCAN those are a mean of 0.36 eV (6%) off, and the differences between elements 0.51 eV (25%), of which 94% have the right sign. The three thresholds meet the marks that were set beforehand, but those differences miss theirs, of 20%, so a comparison between elemental solids is rough. Si's own cohesive energy is 4.67 eV, 0.2% over its sublimation enthalpy at 298 K (CODATA, 1989). Its bonds to other elements weren't checked.", "slab": "Cl₃F₆H₉Si₅₄, over 115 Å². The slab was cut from the bulk crystal, with 3 bilayers and an H-capped back. The lowest bilayer and its H are held. The modified layer is the lowest, in r²SCAN+rVV10 in our DFT code, of those that learned potentials proposed after 9,402 trial structures. A plasma leaves a layer that is less ordered, and often thicker. Its lattice is r²SCAN+rVV10's, from our DFT code. Its free atoms were relaxed in r²SCAN in VASP, to a largest force of 0.03 eV/Å.", "threshold_in_r²SCAN": {"eV": 7.34, "between_eV": [7.283, 7.684], "found": "where the spare energy vanishes, by interpolation", "the_Si_leaves_just_above_it_as": "SiF", "ratio_to_the_frozen_removal_energy": 1.2}, "the_kicked_atoms": {"about": "In r²SCAN, before the kick. Bonds are judged by distance, up to 1.25 times the covalent radii's sum, but none is counted between a compound's cations, and only one for an H on a non-metal. Bader's charges scatter by about 0.1 e between like atoms, and divide a bond between the host's own atoms unreliably.", "kicked_mass_Da": 47.1, "depth_of_the_Si_under_the_highest_atom_Å": 2.06, "bonds_to_the_rest_Å": {"Si–Si": [2.35, 2.35, 2.35]}, "bonds_within_the_group_Å": {"Si–F": [1.61]}, "Bader_charges_e": {"the_kicked_Si": 0.76, "the_whole_group": -0.09, "mean_of_the_atoms_that_hold_it": {"Si": 0.07}}, "the_slab's_gap_on_these_k_points_eV": 1.35}, "frozen_removal_energy": {"about": "The energy to take the kicked atoms far away with every atom frozen, theirs and the slab's, as single points on the r²SCAN structure. The slab and the free atoms are each neutral, and each the lowest that a few starting spins led to. The other methods start from r²SCAN's electronic states, and only rVV10 has long-range dispersion. Nothing relaxes, so it's more than a desorption energy.", "eV": {"r²SCAN": 6.13, "r²SCAN+rVV10": 6.33, "PBEsol": 5.93, "RPBE": 5.22, "HSE06": 6.24}, "the_methods": "agree that it costs energy", "spread_eV": 1.11, "spread_%_of_r²SCAN's": 18.1, "moments_in_r²SCAN_μB": {"free SiF": 1, "the slab that is left": 0.0}, "note": "A level of the slab's is partly filled, by the smearing or at only some k-points, so its moment isn't an isolated vacancy's."}, "trials_in_r²SCAN": [{"kick_eV": 7.283, "outcome": "SiF comes clear, but would fall back", "after_fs": 151, "steps_calculated": 64, "highest_rise_of_the_group's_centre_Å": 3.78, "kinetic_energy_along_the_normal_eV": 0.45, "binding_that_remains_eV": 0.37, "spare_eV": -0.05, "gained_by_changes_of_spin_state_eV": 0.02, "drift_of_the_total_energy_%_of_the_kick": 1.8}, {"kick_eV": 7.684, "outcome": "SiF leaves", "after_fs": 130, "steps_calculated": 58, "highest_rise_of_the_group's_centre_Å": 3.88, "kinetic_energy_along_the_normal_eV": 0.93, "binding_that_remains_eV": 0.42, "spare_eV": 0.36, "gained_by_changes_of_spin_state_eV": 0.03, "drift_of_the_total_energy_%_of_the_kick": 1.9}, {"kick_eV": 8.885, "outcome": "SiF leaves", "after_fs": 101, "steps_calculated": 54, "highest_rise_of_the_group's_centre_Å": 3.95, "kinetic_energy_along_the_normal_eV": 2.31, "binding_that_remains_eV": 0.43, "spare_eV": 1.73, "gained_by_changes_of_spin_state_eV": 0.04, "drift_of_the_total_energy_%_of_the_kick": 1.6}], "the_slowest_flight_that_left": {"about": "In r²SCAN, after the kick of 7.684 eV. The rise, the kinetic energy and the pull are along the normal, for the centre of mass of the kicked atoms with any ligands that hung on them, less any that have broken away. Their moment is that within the PAW spheres, which hold only part of it.", "columns": ["fs", "rise_Å", "kinetic_energy_eV", "the_cell's_potential_energy_eV", "pull_back_eV_per_Å", "moment_μB"], "rows": [[9.41, 0.52, 6.77, 0.9, 3.32, 0.0], [19.96, 1.03, 4.66, 2.8, 4.58, 0.0], [33.5, 1.54, 2.64, 4.57, 2.19, 0.2], [49.78, 2.03, 2.0, 5.18, 0.73, 0.08], [67.86, 2.52, 1.59, 5.52, 0.83, 0.09], [90.69, 3.06, 1.22, 6.36, 0.49, 0.13], [113.58, 3.55, 1.02, 6.34, 0.29, 0.2]], "hardest_pull_eV_per_Å": 4.58, "at_a_rise_of_Å": 1.03, "as_SiF_comes_clear": {"angle_from_the_normal_deg": 1, "kinetic_energy_of_its_sideways_motion_eV": 0.0, "kinetic_energy_of_its_rotation_and_vibration_eV": 0.0, "kinetic_energy_of_the_slab_eV": 0.68, "largest_move_of_an_atom_of_the_slab_Å": 0.4}}, "tests_of_the_method": {"The frozen removal energy in r²SCAN on a Γ-centred 3×3 mesh": {"eV": 6.13, "difference_eV": 0.0, "difference_%": 0.0}}, "structure": {"about": "In Å, with atoms counted from 0.", "cell": [[11.531, 0.0, 0.0], [-5.766, 9.986, 0.0], [0.0, 0.0, 24.6]], "symbols": ["Si", "Si", "Si", "Si", "Si", "Si", "Si", "Si", "Si", "Si", "Si", "Si", "Si", "Si", "Si", "Si", "Si", "Si", "H", "H", "H", "H", "H", "H", "H", "H", "H", "Si", "Si", "Si", "Si", "Si", "Si", "Si", "Si", "Si", "Si", "Si", "Si", "F", "Cl", "F", "Si", "Si", "Si", "Si", "Si", "Si", "Si", "Si", "Si", "Si", "Si", "Si", "F", "Cl", "F", "Si", "Si", "Si", "Si", "Si", "Si", "Si", "Si", "Si", "Si", "Si", "Si", "F", "Cl", "F"], "positions": [[1.922, 7.767, 3.495], [5.766, 1.11, 3.495], [3.844, 4.438, 3.495], [5.766, 7.767, 3.495], [9.609, 1.11, 3.495], [7.687, 4.438, 3.495], [-1.922, 7.767, 3.495], [1.922, 1.11, 3.495], [0.0, 4.438, 3.495], [0.0, 6.658, 4.28], [3.844, 0.0, 4.28], [1.922, 3.329, 4.28], [3.844, 6.658, 4.28], [7.687, 0.0, 4.28], [5.766, 3.329, 4.28], [-3.844, 6.658, 4.28], [0.0, 0.0, 4.28], [-1.922, 3.329, 4.28], [1.922, 7.767, 2.0], [5.765, 1.11, 2.0], [3.843, 4.438, 2.0], [5.765, 7.767, 2.0], [9.609, 1.11, 2.0], [7.687, 4.438, 2.0], [-1.922, 7.767, 2.0], [1.922, 1.11, 2.0], [0.0, 4.438, 2.0], [3.843, 6.657, 6.628], [7.687, 0.002, 6.628], [5.764, 3.33, 6.628], [1.92, 5.55, 7.414], [0.002, 8.879, 7.413], [3.843, 2.218, 7.413], [5.764, 5.548, 9.768], [3.843, 8.878, 9.768], [7.688, 2.219, 9.769], [3.844, 4.438, 10.527], [1.922, 7.767, 10.527], [5.765, 1.109, 10.527], [1.921, 7.767, 12.138], [3.844, 4.439, 12.586], [5.765, 1.111, 12.139], [9.608, 3.328, 6.628], [13.453, -3.327, 6.628], [11.529, 0.001, 6.629], [7.685, 2.221, 7.414], [5.767, 5.55, 7.414], [9.609, -1.111, 7.413], [11.53, 2.219, 9.768], [9.609, 5.549, 9.768], [13.453, -1.11, 9.769], [9.609, 1.109, 10.527], [7.687, 4.438, 10.527], [11.531, -2.219, 10.527], [7.687, 4.438, 12.138], [9.609, 1.11, 12.586], [11.53, -2.218, 12.139], [3.843, 0.0, 6.628], [7.688, -6.656, 6.628], [5.764, -3.327, 6.628], [1.919, -1.108, 7.414], [0.002, 2.221, 7.414], [3.843, -4.44, 7.413], [5.764, -1.11, 9.768], [3.843, 2.22, 9.768], [7.688, -4.439, 9.769], [3.844, -2.219, 10.527], [1.922, 1.11, 10.527], [5.765, -5.548, 10.527], [1.921, 1.11, 12.138], [3.844, -2.218, 12.586], [5.765, -5.546, 12.139]], "held_atoms": [0, 1, 2, 3, 4, 5, 6, 7, 8, 9, 10, 11, 12, 13, 14, 15, 16, 17, 18, 19, 20, 21, 22, 23, 24, 25, 26], "kicked_atoms": [37, 39], "direction_of_the_kick": [0, 0, 1], "moves_of_over_0.2_Å_by_the_end_of_the_trial_at_7.684_eV": {"Si 34": [-0.3, -0.16, 0.21], "Si 37": [-0.11, 0.06, 3.91], "F 39": [0.06, -0.06, 3.83], "Si 63": [0.27, -0.13, 0.19], "Si 65": [-0.04, 0.33, 0.22]}}, "run_times": ["r²SCAN relaxation in VASP (72 atoms): 464 s on 32 vCPUs (Intel Xeon).", "single point in VASP (r²SCAN), 7 runs (70 to 72 atoms): 60 to 660 s each on 32 vCPUs (AMD EPYC, Intel Xeon).", "single points of a free atom or molecule in VASP, in several spin states (r²SCAN), 4 runs (2 atoms): 35 to 58 s each on 16 vCPUs (AMD EPYC, Intel Xeon).", "a leg of a r²SCAN trajectory in VASP, 6 runs (72 atoms): 1,059 to 4,781 s each on 32 vCPUs (AMD EPYC, Intel Xeon).", "single points in VASP (r²SCAN, r²SCAN+rVV10, PBEsol, RPBE), 2 runs (70 to 72 atoms): 198 to 234 s each on 32 vCPUs (AMD EPYC, Intel Xeon).", "single points of a free atom or molecule in VASP, in several spin states (r²SCAN, r²SCAN+rVV10, PBEsol, RPBE) (2 atoms): 67 s on 16 vCPUs (AMD EPYC).", "r²SCAN single point in VASP, with Bader's charges by critic2 (72 atoms): 267 s on 32 vCPUs (Intel Xeon).", "single points in VASP (r²SCAN, HSE06), 2 runs (70 to 72 atoms): 853 to 1,952 s each on 32 vCPUs (AMD EPYC, Intel Xeon).", "single points of a free atom or molecule in VASP, in several spin states (r²SCAN, HSE06) (2 atoms): 55 s on 16 vCPUs (AMD EPYC)."]}